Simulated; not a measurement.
{"material": "Bi(0001) on CaZrO₃(001) (orthorhombic perovskite structure)", "family": "metal films on oxides and halides", "design": {"metal": "Bi(0001)", "substrate": "CaZrO3(001)"}, "interface": "Bi(0001) on CaZrO₃(001) (orthorhombic perovskite structure)", "metal_structure": "α-arsenic", "model": "A clean film on a clean face, at 0 K. It is strained to a common cell with at least six of its atoms to a layer, and never to a smaller one or a multiple of that, even where the two lattices match, so it usually meets the face at many different sites. The work of adhesion is the work to part them, or twice the metal's surface energy if that is less. The contact angle follows from it by the Young–Dupré equation.", "method": "r²SCAN+rVV10 with PAW at 450 eV, in the DFT code. The learned potential PET-MAD searched for the face's reconstruction and the film's placing, and DFT relaxed the lowest that it found, with the ceramic's lower half held and the film's outer layers rigid. There is no dipole correction. Each material's crystal and surface energy, and an insulator's band edges, were calculated once beforehand, and aren't among this design's timed runs.", "check_against_measurements": {"summary": "The work of adhesion was compared with published wetting, mostly read at second hand (Harding 1970, Ogino 1973, Li 1992, Gladkikh 2015, and others). Nearly all is of liquid drops, whose works were divided by 0.78, the median ratio of the liquids' measured tensions to the calculated surface energies. On 46 pairs, changes were 0.73 J/m² off, against 0.84 for predicting none, but changes of substrate alone were no better than predicting none, and Fe, Co and Ni on silica came out about 1 J/m² too low. So the least change is supported only for a change of metal. A single contact angle, fitted to all pairs, does better, at 0.60. Pairs that reacted in the laboratory were left out, though some are allowed here, such as Ti on MgO. The angle was not scored, and the height and the barrier are unchecked. Three pairs that were found later, on Y₂O₃ and BaTiO₃, were missed by 0.4 to 0.6 J/m², and leave those figures nearly as they are. Only 16 of the listed crystals were compared, so the rest are unchecked, as are films of Sb, Bi and compounds.", "properties": {"work of adhesion": {"bar": "missed, with an error in a change of 0.73 J/m² where at most 0.45 was allowed, and 73% of signs right where 80% were needed", "least_change_taken_as_resolved": "0.8 J/m²"}}, "failed": {"a work of adhesion's change between two substrates": "an error in a change of 0.68 J/m², against a bar of 0.45 and 0.60 for predicting no change"}}, "warnings": ["There is no spin–orbit coupling, which weakens the bonds of metallic bismuth, and lowers the conduction edge of a compound of lead or bismuth."], "work_of_adhesion_J_per_m2": 0.36, "work_to_part_J_per_m2": 0.36, "work_to_part_before_sides_relax_J_per_m2": 0.39, "work_to_part_by_PET_MAD_J_per_m2": 0.16, "given_back_as_sides_relax_J_per_m2": {"film": 0.01, "ceramic": 0.01}, "contact_angle_degrees": 80, "metal_surface_energy_J_per_m2": 0.31, "ceramic_surface_energy_mean_of_both_faces_J_per_m2": 1.5, "first_layer_above_highest_ceramic_atom_angstrom": 2.64, "first_layer_to_nearest_ceramic_atom": {"Bi–O": {"least_angstrom": 2.89, "mean_angstrom": 3.19, "film_atoms": 8, "film_atoms_near_the_least": 5, "near_means_within_angstrom": 0.35}, "Bi–Ca": {"least_angstrom": 3.43, "mean_angstrom": 3.87, "film_atoms": 8, "film_atoms_near_the_least": 5, "near_means_within_angstrom": 0.35}, "Bi–Zr": {"least_angstrom": 3.6, "mean_angstrom": 3.98, "film_atoms": 8, "film_atoms_near_the_least": 5, "near_means_within_angstrom": 0.35}}, "in_the_top_angstrom_of_a_cell_of_the_bare_face": "4 O, 2 Ca and 2 Zr", "area_angstrom2": 138.0, "film_principal_strains": [0.0206, -0.0452], "angle_as_laid_between_film_shortest_in_plane_bond_and_face_shortest_repeat_degrees": 0.0, "k_mesh": [3, 2, 1], "electron_barrier_with_HSE06_edges_eV": 2.37, "ceramic_HSE06_gap_on_its_mesh_eV": 5.66, "barrier_range_over_the_middle_atoms_eV": 0.49, "barrier_definition": "The bulk's HSE06 conduction edge, lined up on the electrostatic potential at the slab's middle atoms, less the slab's r²SCAN+rVV10 Fermi level. The range is the span of those atoms' line-ups. That span is between single sites of a thin, relaxed slab, and isn't the mean's error. In 173 test designs the innermost atoms alone moved the mean by at most about 0.25 eV.", "bulk_HSE06_and_r2SCAN_edges_seconds_on_16_CPUs": 69, "crystals": ["CaZrO₃ is indexed in Pnma, with a = 5.755 Å, b = 7.991 Å, c = 5.565 Å, as DFT relaxed it. It started from the Crystallography Open Database's entry 1532747, which PET-MAD relaxed first.", "Bi is indexed in R-3m, with a = 4.521 Å, c = 12.034 Å, as DFT relaxed it. It started from the Crystallography Open Database's entry 9009658, which PET-MAD relaxed first."], "structure_relaxed_by_PET_MAD": {"cell_angstrom": [[0.0, 7.991, 0.0], [-17.266, 0.0, 0.0], [0.0, 0.0, 33.861]], "elements": ["O", "O", "O", "O", "O", "O", "O", "O", "O", "Ca", "Ca", "Ca", "Zr", "Zr", "Zr", "Zr", "Zr", "Zr", "Ca", "Ca", "Ca", "O", "O", "O", "O", "O", "O", "O", "O", "O", "O", "O", "O", "O", "O", "O", "O", "O", "O", "Ca", "Ca", "Ca", "Zr", "Zr", "Zr", "Zr", "Zr", "Zr", "Ca", "Ca", "Ca", "O", "O", "O", "O", "O", "O", "O", "O", "O", "O", "O", "O", "O", "O", "O", "O", "O", "O", "Ca", "Ca", "Ca", "Zr", "Zr", "Zr", "Zr", "Zr", "Zr", "Ca", "Ca", "Ca", "O", "O", "O", "O", "O", "O", "O", "O", "O", "O", "O", "O", "O", "O", "O", "O", "O", "O", "Ca", "Ca", "Ca", "Zr", "Zr", "Zr", "Zr", "Zr", "Zr", "Ca", "Ca", "Ca", "O", "O", "O", "O", "O", "O", "O", "O", "O", "Bi", "Bi", "Bi", "Bi", "Bi", "Bi", "Bi", "Bi", "Bi", "Bi", "Bi", "Bi", "Bi", "Bi", "Bi", "Bi", "Bi", "Bi", "Bi", "Bi", "Bi", "Bi", "Bi", "Bi", "Bi", "Bi", "Bi", "Bi", "Bi", "Bi", "Bi", "Bi", "Bi", "Bi", "Bi", "Bi", "Bi", "Bi", "Bi", "Bi", "Bi", "Bi", "Bi", "Bi", "Bi", "Bi", "Bi", "Bi"], "positions_angstrom": [[-6.602, 3.932, 5.5], [-0.846, 3.932, 5.5], [-12.357, 3.932, 5.5], [-6.602, 0.064, 5.5], [-0.846, 0.064, 5.5], [-12.357, 0.064, 5.5], [-8.854, 5.993, 5.687], [-3.098, 5.993, 5.687], [-14.609, 5.993, 5.687], [-11.269, 1.998, 6.229], [-5.513, 1.998, 6.229], [-17.024, 1.998, 6.229], [-8.348, 7.918, 6.335], [-2.593, 7.918, 6.335], [-14.103, 7.918, 6.335], [-8.348, 4.067, 6.335], [-2.593, 4.067, 6.335], [-14.104, 4.067, 6.335], [-5.456, 5.993, 6.01], [-16.966, 5.993, 6.01], [-11.211, 5.993, 6.01], [-8.883, 1.997, 6.313], [-3.128, 1.997, 6.313], [-14.638, 1.997, 6.313], [-10.289, 4.354, 7.431], [-4.534, 4.354, 7.431], [-16.044, 4.354, 7.431], [-10.289, 7.632, 7.431], [-4.534, 7.632, 7.431], [-16.044, 7.632, 7.431], [-7.583, 4.357, 8.133], [-1.828, 4.357, 8.133], [-13.339, 4.357, 8.133], [-7.583, 7.628, 8.133], [-1.828, 7.628, 8.133], [-13.338, 7.628, 8.133], [-6.031, 1.998, 8.465], [-0.276, 1.998, 8.465], [-11.786, 1.998, 8.465], [-8.938, 5.993, 9.084], [-3.182, 5.993, 9.084], [-14.693, 5.993, 9.084], [-11.448, 0.003, 9.065], [-5.693, 0.003, 9.065], [-17.203, 0.003, 9.065], [-11.448, 3.992, 9.065], [-5.693, 3.992, 9.065], [-17.204, 3.992, 9.065], [-8.31, 1.997, 9.221], [-2.555, 1.997, 9.221], [-14.065, 1.997, 9.221], [-11.287, 5.993, 9.666], [-5.532, 5.993, 9.666], [-17.042, 5.993, 9.666], [-9.781, 3.535, 10.206], [-4.026, 3.535, 10.206], [-15.537, 3.535, 10.206], [-9.781, 0.461, 10.206], [-4.026, 0.461, 10.206], [-15.537, 0.461, 10.206], [-6.923, 3.493, 10.784], [-1.162, 3.507, 10.785], [-12.671, 3.51, 10.79], [-6.915, 0.479, 10.79], [-1.163, 0.494, 10.788], [-12.677, 0.497, 10.786], [-8.399, 5.987, 11.339], [-2.635, 6.001, 11.338], [-14.148, 5.997, 11.34], [-11.189, 1.999, 11.793], [-5.442, 1.991, 11.81], [-16.948, 1.999, 11.802], [-8.566, 0.007, 11.944], [-2.814, 0.013, 11.938], [-14.316, 0.012, 11.944], [-8.561, 3.982, 11.937], [-2.806, 3.987, 11.939], [-14.32, 3.989, 11.942], [-6.046, 6.031, 11.92], [-0.29, 5.995, 11.916], [-11.798, 5.986, 11.925], [-8.901, 1.992, 12.553], [-3.153, 2.007, 12.548], [-14.659, 2.003, 12.554], [-10.465, 4.34, 12.879], [-4.713, 4.377, 12.848], [-16.22, 4.359, 12.865], [-10.477, 7.651, 12.856], [-4.702, 7.649, 12.895], [-16.231, 7.651, 12.866], [-7.432, 4.333, 13.598], [-1.662, 4.376, 13.577], [-13.178, 4.364, 13.592], [-7.411, 7.602, 13.573], [-1.686, 7.667, 13.604], [-13.181, 7.639, 13.596], [-5.984, 2.001, 14.568], [-0.225, 2.016, 14.599], [-11.76, 2.001, 14.629], [-8.325, 5.98, 15.021], [-2.58, 5.999, 15.01], [-14.07, 5.994, 15.038], [-11.217, 7.937, 14.664], [-5.484, 7.92, 14.701], [-16.995, 7.936, 14.662], [-11.236, 4.062, 14.677], [-5.472, 4.057, 14.632], [-16.985, 4.077, 14.664], [-8.361, 2.006, 14.796], [-2.614, 1.955, 14.795], [-14.139, 2.007, 14.8], [-11.678, 6.015, 15.28], [-5.94, 5.967, 15.297], [-0.211, 6.013, 15.275], [-9.501, 3.891, 15.538], [-3.729, 3.879, 15.504], [-15.241, 3.934, 15.519], [-9.454, 0.072, 15.497], [-3.742, 0.051, 15.552], [-15.249, 0.063, 15.526], [-19.008, 8.869, 18.304], [-17.001, 12.815, 18.396], [-23.444, 8.819, 18.22], [-21.29, 12.953, 18.279], [-27.907, 8.892, 18.316], [-25.555, 12.958, 18.342], [-32.022, 8.938, 18.405], [-29.882, 12.79, 18.39], [-21.274, 10.265, 19.773], [-19.136, 14.264, 19.98], [-25.613, 10.24, 19.789], [-23.406, 14.297, 19.996], [-29.907, 10.272, 20.144], [-27.757, 14.275, 19.939], [-16.955, 10.242, 20.055], [-32.062, 14.232, 19.918], [-19.108, 11.888, 22.737], [-16.95, 7.892, 22.737], [-23.424, 11.888, 22.737], [-21.266, 7.892, 22.737], [-27.741, 11.888, 22.737], [-25.583, 7.892, 22.737], [-32.057, 11.888, 22.737], [-29.899, 7.892, 22.737], [-19.108, 9.224, 24.35], [-16.95, 13.219, 24.35], [-23.424, 9.224, 24.35], [-21.266, 13.219, 24.35], [-27.741, 9.224, 24.35], [-25.583, 13.219, 24.35], [-32.057, 9.224, 24.35], [-29.899, 13.219, 24.35], [-21.266, 10.556, 26.748], [-19.108, 14.551, 26.748], [-25.583, 10.556, 26.748], [-23.424, 14.551, 26.748], [-29.899, 10.556, 26.748], [-27.741, 14.551, 26.748], [-16.95, 10.556, 26.748], [-32.057, 14.551, 26.748], [-19.108, 11.888, 28.361], [-16.95, 7.892, 28.361], [-23.424, 11.888, 28.361], [-21.266, 7.892, 28.361], [-27.741, 11.888, 28.361], [-25.583, 7.892, 28.361], [-32.057, 11.888, 28.361], [-29.899, 7.892, 28.361]]}, "structure_relaxed_by_DFT": {"cell_angstrom": [[0.0, 7.991, 0.0], [-17.266, 0.0, 0.0], [0.0, 0.0, 33.861]], "elements": ["O", "O", "O", "O", "O", "O", "O", "O", "O", "Ca", "Ca", "Ca", "Zr", "Zr", "Zr", "Zr", "Zr", "Zr", "Ca", "Ca", "Ca", "O", "O", "O", "O", "O", "O", "O", "O", "O", "O", "O", "O", "O", "O", "O", "O", "O", "O", "Ca", "Ca", "Ca", "Zr", "Zr", "Zr", "Zr", "Zr", "Zr", "Ca", "Ca", "Ca", "O", "O", "O", "O", "O", "O", "O", "O", "O", "O", "O", "O", "O", "O", "O", "O", "O", "O", "Ca", "Ca", "Ca", "Zr", "Zr", "Zr", "Zr", "Zr", "Zr", "Ca", "Ca", "Ca", "O", "O", "O", "O", "O", "O", "O", "O", "O", "O", "O", "O", "O", "O", "O", "O", "O", "O", "Ca", "Ca", "Ca", "Zr", "Zr", "Zr", "Zr", "Zr", "Zr", "Ca", "Ca", "Ca", "O", "O", "O", "O", "O", "O", "O", "O", "O", "Bi", "Bi", "Bi", "Bi", "Bi", "Bi", "Bi", "Bi", "Bi", "Bi", "Bi", "Bi", "Bi", "Bi", "Bi", "Bi", "Bi", "Bi", "Bi", "Bi", "Bi", "Bi", "Bi", "Bi", "Bi", "Bi", "Bi", "Bi", "Bi", "Bi", "Bi", "Bi", "Bi", "Bi", "Bi", "Bi", "Bi", "Bi", "Bi", "Bi", "Bi", "Bi", "Bi", "Bi", "Bi", "Bi", "Bi", "Bi"], "positions_angstrom": [[-6.602, 3.932, 5.5], [-0.846, 3.932, 5.5], [-12.357, 3.932, 5.5], [-6.602, 0.064, 5.5], [-0.846, 0.064, 5.5], [-12.357, 0.064, 5.5], [-8.854, 5.993, 5.687], [-3.098, 5.993, 5.687], [-14.609, 5.993, 5.687], [-11.269, 1.998, 6.229], [-5.513, 1.998, 6.229], [-17.024, 1.998, 6.229], [-8.348, 7.918, 6.335], [-2.593, 7.918, 6.335], [-14.103, 7.918, 6.335], [-8.348, 4.067, 6.335], [-2.593, 4.067, 6.335], [-14.104, 4.067, 6.335], [-5.456, 5.993, 6.01], [-16.966, 5.993, 6.01], [-11.211, 5.993, 6.01], [-8.883, 1.997, 6.313], [-3.128, 1.997, 6.313], [-14.638, 1.997, 6.313], [-10.289, 4.354, 7.431], [-4.534, 4.354, 7.431], [-16.044, 4.354, 7.431], [-10.289, 7.632, 7.431], [-4.534, 7.632, 7.431], [-16.044, 7.632, 7.431], [-7.583, 4.357, 8.133], [-1.828, 4.357, 8.133], [-13.339, 4.357, 8.133], [-7.583, 7.628, 8.133], [-1.828, 7.628, 8.133], [-13.338, 7.628, 8.133], [-6.031, 1.998, 8.465], [-0.276, 1.998, 8.465], [-11.786, 1.998, 8.465], [-8.938, 5.993, 9.084], [-3.182, 5.993, 9.084], [-14.693, 5.993, 9.084], [-11.448, 0.003, 9.065], [-5.693, 0.003, 9.065], [-17.203, 0.003, 9.065], [-11.448, 3.992, 9.065], [-5.693, 3.992, 9.065], [-17.204, 3.992, 9.065], [-8.31, 1.997, 9.221], [-2.555, 1.997, 9.221], [-14.065, 1.997, 9.221], [-11.287, 5.993, 9.666], [-5.532, 5.993, 9.666], [-17.042, 5.993, 9.666], [-9.781, 3.535, 10.206], [-4.026, 3.535, 10.206], [-15.537, 3.535, 10.206], [-9.781, 0.461, 10.206], [-4.026, 0.461, 10.206], [-15.537, 0.461, 10.206], [-6.918, 3.494, 10.778], [-1.159, 3.503, 10.777], [-12.666, 3.508, 10.782], [-6.91, 0.484, 10.782], [-1.158, 0.495, 10.78], [-12.672, 0.499, 10.779], [-8.399, 5.99, 11.333], [-2.635, 6.002, 11.331], [-14.147, 5.997, 11.334], [-11.196, 2.001, 11.803], [-5.45, 1.994, 11.822], [-16.953, 1.999, 11.806], [-8.571, 0.01, 11.926], [-2.819, 0.015, 11.923], [-14.323, 0.011, 11.929], [-8.569, 3.987, 11.922], [-2.811, 3.99, 11.922], [-14.324, 3.992, 11.926], [-6.058, 6.026, 11.921], [-0.301, 6.0, 11.92], [-11.808, 5.989, 11.93], [-8.902, 1.995, 12.536], [-3.152, 2.008, 12.537], [-14.662, 2.003, 12.535], [-10.452, 4.357, 12.875], [-4.702, 4.387, 12.84], [-16.205, 4.375, 12.862], [-10.461, 7.636, 12.85], [-4.684, 7.623, 12.886], [-16.217, 7.636, 12.865], [-7.419, 4.334, 13.576], [-1.646, 4.384, 13.552], [-13.173, 4.35, 13.577], [-7.399, 7.617, 13.552], [-1.666, 7.674, 13.582], [-13.167, 7.644, 13.572], [-5.965, 2.003, 14.532], [-0.214, 2.02, 14.574], [-11.754, 2.004, 14.603], [-8.331, 5.99, 14.972], [-2.575, 6.014, 14.97], [-14.074, 5.994, 15.001], [-11.22, 7.941, 14.643], [-5.482, 7.921, 14.679], [-16.999, 7.943, 14.65], [-11.234, 4.064, 14.667], [-5.471, 4.062, 14.615], [-16.991, 4.076, 14.646], [-8.351, 2.013, 14.759], [-2.621, 1.96, 14.774], [-14.131, 2.023, 14.758], [-11.684, 6.019, 15.259], [-5.952, 5.975, 15.281], [-0.223, 6.02, 15.277], [-9.495, 3.893, 15.521], [-3.718, 3.897, 15.482], [-15.248, 3.947, 15.516], [-9.455, 0.082, 15.486], [-3.741, 0.052, 15.536], [-15.244, 0.06, 15.511], [-19.015, 8.885, 18.139], [-17.002, 12.826, 18.165], [-23.442, 8.857, 18.128], [-21.321, 12.967, 18.165], [-27.868, 8.932, 18.152], [-25.527, 12.93, 18.241], [-32.001, 8.965, 18.208], [-29.868, 12.777, 18.216], [-21.247, 10.283, 19.679], [-19.109, 14.28, 19.824], [-25.615, 10.246, 19.742], [-23.42, 14.331, 19.915], [-29.901, 10.276, 19.998], [-27.759, 14.298, 19.778], [-16.936, 10.266, 19.87], [-32.068, 14.25, 19.724], [-19.112, 11.826, 22.374], [-16.954, 7.831, 22.374], [-23.428, 11.826, 22.374], [-21.27, 7.831, 22.374], [-27.745, 11.826, 22.374], [-25.586, 7.831, 22.374], [-32.061, 11.826, 22.374], [-29.903, 7.831, 22.374], [-19.112, 9.163, 23.987], [-16.954, 13.158, 23.987], [-23.428, 9.163, 23.987], [-21.27, 13.158, 23.987], [-27.745, 9.163, 23.987], [-25.586, 13.158, 23.987], [-32.061, 9.163, 23.987], [-29.903, 13.158, 23.987], [-21.27, 10.495, 26.385], [-19.112, 14.49, 26.385], [-25.586, 10.495, 26.385], [-23.428, 14.49, 26.385], [-29.903, 10.495, 26.385], [-27.745, 14.49, 26.385], [-16.954, 10.495, 26.385], [-32.061, 14.49, 26.385], [-19.112, 11.826, 27.998], [-16.954, 7.831, 27.998], [-23.428, 11.826, 27.998], [-21.27, 7.831, 27.998], [-27.745, 11.826, 27.998], [-25.586, 7.831, 27.998], [-32.061, 11.826, 27.998], [-29.903, 7.831, 27.998]]}, "run_times": ["search of a film's placings with PET-MAD (168 atoms): 120 s on 16 vCPUs (AMD EPYC).", "r²SCAN+rVV10 relaxation of a slab, 5 runs (48 to 168 atoms): 42 to 669 s each on 16 vCPUs (AMD EPYC, Intel Xeon).", "r²SCAN+rVV10 levels of a slab (168 atoms): 162 s on 16 vCPUs (AMD EPYC)."]}